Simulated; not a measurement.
{"formula": "K2AuAsS4", "space_group": "P2_1/m", "property": "orbital make-up of the electronic states", "method": {"name": "r²SCAN+rVV10, with Löwdin's projections of the states", "program": "our DFT code", "known_error": "In our tests on 61 crystals, our DFT code and VASP agreed within 0.05 eV on a centre and 1 point on a share nine times in ten, but another choice of orbitals often changes a share by 10 to 60% of itself, and typically moves a centre by 0.1 eV, or by 0.3 for an early metal's d and 0.7 for a metal's p."}, "notes": ["Our DFT code projects the states on free atoms' orbitals, made orthogonal by Löwdin's method, and our own script averages over energy, so counts and shares are approximate.", "A shell's centre is the mean energy of the middle 80% of its filled states, over all its element's atoms, and its marks are the means around their 10% and 90% points. Its count includes its share of the bonds, so a formally empty shell has one too.", "Energies are from the valence-band top, and states are counted down to −12 eV, or −17 for K 3p, As 4s, As 4p and S 3p. A shell may have gaps between its marks, so its centre is a mean and needn't be a level. Weight in a distant band can pull a mark far out, and the centre too.", "The shares of the highest filled and the lowest empty state are means over any states that are degenerate with them. Those within 0.3 eV can differ, since a flatter band nearby can outweigh that state.", "The rest of the states lies in shells that aren't named, such as most elements' outer s, or in no orbital, as between the atoms. Most metals' empty p shells aren't projected on, so their neighbours' counts and shares take in part of that weight.", "These states are calculated without spin–orbit coupling, which would split Au 5d."], "caution": "The crystal's structure or ground state is in some doubt; see the notes after the results.", "structure": {"cell": {"a": 6.48, "b": 6.84, "c": 9.457, "beta": 91.64}, "sites": [["K", "2e", 0.1971, 0.25, 0.5352], ["K", "2e", 0.5486, 0.25, 0.1622], ["Au", "2a", 0, 0, 0], ["As", "2e", 0.7183, 0.25, 0.7195], ["S", "2e", 0.4368, 0.25, 0.8319], ["S", "2e", 0.6894, 0.25, 0.4935], ["S", "4f", 0.0985, 0.0159, 0.2349]], "relaxed_in": "r²SCAN+rVV10", "starting_structure": "a calculated one from the Materials Project"}, "values": {"filled_shells": {"K 3p": {"electrons_per_atom": 6.0, "centre_eV": -13.15, "lower_mark_eV": -13.5, "upper_mark_eV": -12.7}, "Au 5d": {"electrons_per_atom": 9.6, "centre_eV": -3.17, "lower_mark_eV": -4.9, "upper_mark_eV": -1.7}, "As 4s": {"electrons_per_atom": 1.4, "centre_eV": -13.14, "lower_mark_eV": -15.7, "upper_mark_eV": -8.3}, "As 4p": {"electrons_per_atom": 2.8, "centre_eV": null, "lower_mark_eV": null, "upper_mark_eV": -3.4}, "S 3p": {"electrons_per_atom": 4.7, "centre_eV": -2.35, "lower_mark_eV": -5.8, "upper_mark_eV": -0.8}}, "shares_within_0.3_eV_of_the_valence_band_top_percent": {"S 3p": 81, "Au 5d": 16, "the rest": 3}, "shares_within_0.3_eV_of_the_conduction_band_bottom_percent": {"S 3p": 48, "As 4s": 22, "As 4p": 3, "Au 5d": 1, "the rest": 26}, "shares_of_the_highest_filled_state_percent": {"S 3p": 82, "Au 5d": 15, "the rest": 3}, "shares_of_the_lowest_empty_state_percent": {"S 3p": 48, "As 4s": 24, "As 4p": 3, "the rest": 26}}, "ground_state": {"method": "r²SCAN+rVV10", "program": "our DFT code", "energy_above_hull_meV_per_atom": 0, "magnetic_order": "none"}, "notes_on_the_results": {"notes": ["Part of As 4p lies far down, among the s bands, which pull its lower mark down to −13.0 eV, and can pull its centre too, which comes out at −7.02 eV, so neither is given as a value.", "The highest energy at which K 3p holds most of the states is −12.79 eV, with no empty range between that and the next filled states.", "The remaining notes are on the crystal's structure and ground state.", "At its size, the gap in r²SCAN+rVV10 is typically 20 to 40% too narrow, by our tests, and can be under half the real one."]}, "run_times": {"this_property": ["Our DFT code, r²SCAN+rVV10 single point with density of states (16 atoms, 48 k-points, 432-point k-mesh for the density of states): 41 s on 16 vCPUs (AMD EPYC)."]}}